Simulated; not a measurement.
{"formula": "Ga2TeSe2", "space_group": "I4_1md", "property": "point defect", "of": {"defect": "Se on Te's site"}, "method": {"name": "DD-RSH-CAM supercell at one k-point, with the atoms held where r²SCAN+rVV10 left them after a search in PBEsol, and corrected for its size", "program": "VASP 6.6.1, with our DFT code for the band gap and the permittivities, and pydefect 0.10.1 for the correction", "known_error": "This sort of defect wasn't checked systematically, but donors' levels deeper than 0.1 eV were 0.4 eV from measured ones on average, and anion vacancies' 0.2 eV."}, "notes": ["Charges from +2 to −2 were calculated, in a supercell of 50 atoms whose images lie 10.7 Å apart. There, at one mean-value k-point, away from Γ, VASP relaxed 16 defect structures with PBEsol, and then, with r²SCAN+rVV10, the best at each charge that the defect held. A relaxation stops, often at its first step in the second functional, once it is predicted to gain under 4 meV more in the first or 8 meV in the second, and that gain is counted. One that runs out of steps may have up to 50 meV left. The size correction (after Kumagai and Oba) uses a static permittivity of 7.8 to 9.5 by axis.", "An electron that might trap itself beside it wasn't sought. Only the nearest neighbours are listed, so longer bonds may be left out.", "The remaining notes are on the crystal's structure and ground state.", "The gap in r²SCAN+rVV10 is typically 20 to 30% too narrow, by our tests.", "With spin–orbit coupling a gap in r²SCAN+rVV10 is usually too narrow, so it needn't be nearer the real one than the gap without."], "caution": "Some of these results are doubtful; see the notes after them.", "structure": {"cell": {"a": 7.279, "c": 10.672}, "sites": [["Ga", "8b", 0, 0.2252, 0], ["Te", "4a", 0, 0, 0.5994], ["Se", "8b", 0, 0.2497, 0.2256]], "relaxed_in": "r²SCAN+rVV10", "starting_structure": "a calculated one from the Materials Project"}, "values": {"host_band_gap_eV": 2.95, "stable_charges": null, "transition_levels": [{"charges": "0/-2", "above_valence_band_eV": null, "below_conduction_band_eV": null}]}, "ground_state": {"method": "r²SCAN+rVV10", "program": "our DFT code", "energy_above_hull_meV_per_atom": 0, "magnetic_order": "none"}, "notes_on_the_results": {"notes": ["VASP then ran DD-RSH-CAM on two of the defect's structures and on the perfect cell, with the atoms held. Those are the states that were stable in r²SCAN or might become so, and the hybrid hasn't tested any other charge. The valence-band top is the perfect cell's highest level, moved by r²SCAN's step from its k-point to the true top, and the gap of 3.0 eV is DD-RSH-CAM's by our DFT code. These values leave out spin–orbit coupling, which narrows the ground state's gap by 0.17 eV. DD-RSH-CAM's share of exact exchange falls from 100% at short range to 16% at long range, which is the inverse of the crystal's electronic permittivity, and is half way between at 0.4 Å.", "As the Fermi level rises through the gap, the defect's charge seems to go from 0 to −2. (0/−2) isn't settled: at a charge of −1, no state was found that holds its hole, but with a calculated band mass of 0.9 free-electron masses that would be bound too tightly for a hydrogen-like model. Whatever that state's energy, the charges 0 and −2 cross 2.67 eV above the valence-band top and 0.28 eV below the conduction-band bottom. The charge of 0 may not be stable at all, since the state at a charge of −1 may lie lower. No positive state was found to be stable in the gap.", "Counting from the valence-band top, the study from r²SCAN+rVV10's energies, in HSE06's gap of 2.5 eV, has (0/−2) unsettled at 2.27 eV.", "At a charge of 0, it has 2 Ga at 2.38 Å, where Te had 2 Ga at 2.57 Å. At a charge of −2, it has 2 Ga at 2.33 to 2.39 Å, where Te had 2 Ga at 2.57 Å, and lies 1.1 Å off the site, and one Ga atom has moved 1.2 Å towards the defect's site."]}, "run_times": {"this_property": ["Our DFT code, r²SCAN DFPT permittivity and Born charges with their ground state (10 atoms, 75 k-points, further k-points of its own for the field's response): 41 s on 4 vCPUs (AMD EPYC 9R45).", "Our DFT code, RPA@r²SCAN dielectric matrix at one q-point with its ground state (10 atoms, 4 k-points, 1,179 empty bands, 150 eV screening cutoff): 41 s on 16 vCPUs (Intel Xeon).", "Our DFT code, DD-RSH-CAM single point (10 atoms, 75 k-points): 78 s on 16 vCPUs (AMD EPYC).", "Our DFT code, DD-RSH-CAM's screened stand-in single point with band energies (10 atoms, 75 k-points, bands at 1 k-point): 85 s on 16 vCPUs (AMD EPYC).", "Our DFT code, r²SCAN single point, 2 runs (10 atoms): 11 s (75 k-points) and 16 s (5×5×5 k-mesh) on 4 vCPUs (Intel Xeon 6975P-C).", "Our DFT code, r²SCAN single point with band energies, 3 runs (10 atoms, 75 k-points): from 13 s (bands at 4 k-points) to 23 s (bands at 43 k-points) on 4 vCPUs, summing to 56 s.", "Our DFT code, HSE06 single point with band energies (10 atoms, 75 k-points, bands at 1 k-point): 83 s on 16 vCPUs (AMD EPYC).", "Our DFT code, r²SCAN DFPT Γ-point phonons, permittivity and Born charges with their ground state (10 atoms, 75 k-points, further k-points of its own for the field's response): 49 s on 16 vCPUs (AMD EPYC).", "pydefect, finite-size charge corrections, 15 runs: 2 to 3 s each on 4 vCPUs, summing to 38 s.", "Its runs, timed or not, include those on the perfect crystal, and the semilocal search for the defect's structures."]}}